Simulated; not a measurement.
{"film": "amorphous In–Ga–Zn oxide (In:Ga:Zn = 2:1:3)", "defect": "an oxygen vacancy", "method": "Plane-wave PAW DFT in VASP 6.6.1, with the potentials In_d, Ga_d_GW, Zn, O and H, at 450 eV, in a periodic amorphous cell of about 72 metal atoms, made self-consistent at the one k-point (¼, ¼, ¼). Each run begins with a rough one in PBEsol, which in a charged cell gives a BRMIX warning, as it starts from neutral atoms. Every run is a single point at a structure that r²SCAN relaxed in our DFT code, in a cell that a learned potential had quenched. A defect's structure is a minimum from a search about one site. It needn't be the lowest there, nor its charge the stable one. The cell has one defect for about 100 O, and a uniform background cancels any charge. Its O are matched to the perfect film's by the least movement, which also names any vacant site, and a distance from the defect is from the nearest of that site and its H. The O K edge is the absorption of X-rays by one O's 1s electron, in the dipole approximation, as the mean of three polarisations. The cell is made self-consistent, without spin, with a whole 1s electron or half of one taken from that O and from the cell, in the meta-GGA r²SCAN or LAK. With that density held, the empty levels are found at four special k-points. A line's energy is its level, plus the cost in total energy of the whole hole in the same functional, plus one constant for each method, which puts crystalline ZnO's highest peak at 537.6 eV, the median of seven published spectra, which span 1.1 eV. Lines are Gaussians, 1 eV wide at half height, and there are no vibrations or excitations of a second electron. Everything is for 528 to 548 eV. The edge is where the cross-section first reaches 0.25 Mb, the mean energy is weighted by it, and a peak is a maximum that stands out by 3% of the highest. An initial-state shift is the depth of r²SCAN's 1s level with no hole, less the mean in the perfect cell. For that, the levels of the half of the atoms that lie furthest from the defect are aligned with the perfect cell's. The O is the hydroxyl's, or at a vacancy the one within 4 Å whose level the vacancy changes most, up or down. It's compared with the O at the same site of the perfect film. A film's spectrum would be the mean over all its O. The initial-state shifts aren't corrected for the charged defect's periodic images or background. In, Ga and Zn count as bonded to O within 2.65, 2.35 and 2.5 Å, and to H within 2.45, 2.2 and 2.25, and H to O within 1.3.", "film's_making": "The film is modelled by 7 cubic, periodic and stoichiometric cells of 162 atoms, with no surface and no hydrogen of their own. A learned potential cooled each from a melt, at 10 K/ps from 1,900 to 700 K, at no pressure. 3 more of this film's cells were dropped for beginning to crystallise. r²SCAN relaxed the cells to zero pressure, though a cube keeps a shear stress of about 1 GPa, and aged them: it put a vacancy (neutral, and +2) or a proton at each O, or a hydride beside each metal atom, relaxed, undid that and relaxed again, and kept any form that was over 0.04 eV lower with no O–O or metal–metal bond. A wider search can still find lower ones. A sputtered or ALD film isn't made so, and its structure may differ.", "known_errors": "At three sites in r²SCAN with a whole hole, a 3×3×3 mesh in place of the four k-points changed the cross-section by 1% on average, and moved the edge and peaks by at most 0.1 eV, though a faint peak can come or go. No larger cell was tried, and no second code has repeated a spectrum.", "lab_check": "Six measured peaks of crystalline β-Ga₂O₃, In₂O₃ and Mg(OH)₂ were compared with our nearest ones. On the scale that we had fixed beforehand, from the highest peaks of ZnO and MgO, r²SCAN's with a whole hole were 1.0 eV off on average, or 30% of the peaks' spacing, which misses our bar of 15%. That matched different peaks of MgO, so after seeing the spectra we set the scale here on ZnO alone. On it the miss is 0.5 eV (15%) with a whole hole in either functional, which is no fresh test. Half a hole does as well on the oxides, but gives no separate first peak in the hydroxide. The heights weren't checked, and we found no measured spectrum of a film like these or of a defect.", "series": "O K edges: oxygen vacancies in amorphous In–Ga–Zn oxide (In:Ga:Zn = 2:1:3)", "cell": {"name": "cell 5, site 106", "atoms_with_no_defect": "In24 Ga12 Zn36 O90", "side_Å": 12.71, "film's_density_g/cm³": 6.06}, "charge": "+2", "metals_about_the_vacant_site_in_the_perfect_film": "In3Zn", "atoms_within_4_Å_of_the_defect_or_described_below,_by_their_numbers_in_this_cell,_xyz_in_Å": "the vacant site: 0.00 0.00 0.00; O 83: -0.61 -1.61 0.91; In 10: -1.67 -1.04 -0.78; In 11: 1.62 -1.53 0.90; O 105: 1.23 0.19 2.11; O 137: -1.86 1.04 -1.22; O 119: 0.66 0.46 -2.56; In 20: -0.69 0.73 2.49; Zn 38: 1.47 1.85 -1.52; O 134: -1.08 2.42 1.35; O 72: 2.65 -1.42 -0.98; O 132: 0.10 -2.58 -1.96; Zn 54: -1.19 2.89 -1.36; O 142: -2.57 -0.08 2.42; In 17: 1.55 -1.37 -2.90; O 117: 3.16 1.60 -0.56; O 110: 0.66 3.51 -0.83; O 141: -2.30 -1.18 -2.78; Ga 26: -0.74 -3.42 1.58; O 74: 3.63 -0.33 1.32; In 1: -1.21 0.58 -3.64; O 102: -3.80 -0.79 -0.26; Zn 68: 3.18 1.75 1.42; O 156: 0.93 -3.78 0.70", "about_this_form": ["The film doesn't go back once this defect is undone, so its changes include a lasting rearrangement."], "O": "atom 83", "is": "the most changed O within 4 Å", "neighbours_(and_how_many_O_each_metal_has)": "Ga at 1.93 Å (4 O), In at 2.08 Å (5 O), In at 2.23 Å (6 O)", "from_the_defect_Å": 1.95, "in_the_perfect_film": "Ga at 1.88 Å (5 O), In at 2.19 Å (6 O), In at 2.22 Å (6 O), In at 2.29 Å (6 O)", "moved_from_there_Å": 1.4, "initial-state_shift_in_r²SCAN_eV": 0.55, "of_which_the_change_from_the_perfect_film_eV": 0.61, "absorption_in_the_perfect_film": {"cross-section_in_Mb_at_every_0.5_eV_from_528_eV": {"r²SCAN, whole hole": "0.00 0.00 0.00 0.00 0.00 0.01 0.04 0.12 0.24 0.42 0.73 1.09 1.17 1.00 0.77 0.54 0.46 0.50 0.58 0.65 0.66 0.68 0.79 0.87 0.85 0.79 0.70 0.59 0.51 0.46 0.43 0.39 0.35 0.33 0.32 0.29 0.28 0.28 0.29 0.28 0.26", "r²SCAN, half a hole": "0.00 0.00 0.00 0.00 0.01 0.04 0.09 0.17 0.27 0.43 0.72 0.97 1.06 1.07 0.90 0.70 0.65 0.66 0.68 0.67 0.62 0.70 0.86 1.00 1.09 1.09 0.99 0.83 0.67 0.56 0.52 0.46 0.42 0.41 0.38 0.35 0.35 0.36 0.33 0.29 0.29", "LAK, whole hole": "0.00 0.00 0.00 0.00 0.00 0.02 0.06 0.14 0.25 0.41 0.71 1.04 1.12 0.97 0.75 0.54 0.45 0.47 0.54 0.60 0.62 0.64 0.75 0.84 0.82 0.77 0.69 0.60 0.52 0.46 0.42 0.39 0.34 0.32 0.31 0.29 0.28 0.29 0.29 0.28 0.26"}, "peaks_in_eV_(and_Mb)": {"r²SCAN, whole hole": "533.8 (1.19), 539.6 (0.87)", "r²SCAN, half a hole": "534.3 (1.08), 537.1 (0.68), 540.2 (1.10)", "LAK, whole hole": "533.8 (1.13), 539.6 (0.84)"}, "edge_eV": {"r²SCAN, whole hole": 532.05, "r²SCAN, half a hole": 531.92, "LAK, whole hole": 532.02}, "mean_energy_eV": {"r²SCAN, whole hole": 538.58, "r²SCAN, half a hole": 538.82, "LAK, whole hole": 538.6}}, "absorption_with_the_defect": {"cross-section_in_Mb_at_every_0.5_eV_from_528_eV": {"r²SCAN, whole hole": "0.00 0.00 0.00 0.00 0.01 0.08 0.21 0.35 0.61 0.90 1.08 1.03 0.92 0.80 0.61 0.49 0.47 0.46 0.47 0.52 0.69 0.79 0.63 0.44 0.36 0.37 0.41 0.45 0.44 0.45 0.46 0.41 0.35 0.35 0.42 0.52 0.54 0.48 0.40 0.37 0.38", "r²SCAN, half a hole": "0.00 0.00 0.00 0.00 0.03 0.11 0.23 0.41 0.70 0.99 1.12 1.00 0.91 0.92 0.88 0.76 0.64 0.57 0.52 0.63 0.87 0.93 0.71 0.52 0.46 0.47 0.52 0.53 0.54 0.56 0.50 0.42 0.39 0.43 0.54 0.60 0.57 0.51 0.45 0.43 0.44", "LAK, whole hole": "0.00 0.00 0.00 0.00 0.02 0.12 0.23 0.36 0.65 0.94 1.09 0.99 0.86 0.74 0.56 0.47 0.45 0.44 0.44 0.49 0.65 0.76 0.62 0.43 0.35 0.35 0.39 0.43 0.44 0.45 0.46 0.41 0.36 0.36 0.43 0.52 0.53 0.47 0.39 0.36 0.37"}, "peaks_in_eV_(and_Mb)": {"r²SCAN, whole hole": "533.1 (1.09), 538.4 (0.79), 542.8 (0.46), 545.8 (0.55)", "r²SCAN, half a hole": "533.0 (1.12), 538.3 (0.95), 542.4 (0.56), 545.5 (0.60)", "LAK, whole hole": "533.0 (1.09), 538.4 (0.76), 542.9 (0.46), 545.8 (0.54)"}, "edge_eV": {"r²SCAN, whole hole": 531.18, "r²SCAN, half a hole": 531.06, "LAK, whole hole": 531.13}, "mean_energy_eV": {"r²SCAN, whole hole": 538.45, "r²SCAN, half a hole": 538.48, "LAK, whole hole": 538.42}}, "change_from_the_perfect_film_eV": {"edge": {"r²SCAN, whole hole": -0.87, "r²SCAN, half a hole": -0.86, "LAK, whole hole": -0.89}, "mean energy": {"r²SCAN, whole hole": -0.13, "r²SCAN, half a hole": -0.34, "LAK, whole hole": -0.18}}, "run_times": ["r²SCAN ground state, with core levels and field gradients, in VASP, 2 runs (161 to 162 atoms): 600 to 747 s each on 16 vCPUs (AMD EPYC).", "r²SCAN single point with a core hole, and its absorption at that density, in VASP, 2 runs (161 to 162 atoms): 1,325 to 1,528 s each on 16 vCPUs (AMD EPYC, Intel Xeon).", "r²SCAN single point with half a core hole, and its absorption at that density, in VASP, 2 runs (161 to 162 atoms): 2,006 to 2,277 s each on 16 vCPUs (AMD EPYC).", "LAK single point with a core hole, and its absorption at that density, in VASP, 2 runs (161 to 162 atoms): 2,198 to 2,261 s each on 16 vCPUs (AMD EPYC, Intel Xeon).", "LAK ground state, with core levels and field gradients, in VASP, 2 runs (161 to 162 atoms): 712 to 900 s each on 16 vCPUs (AMD EPYC)."]}